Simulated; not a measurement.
{"formula": "LaAg4Al", "space_group": "Cmmm", "property": "electric field gradients and quadrupole couplings", "method": {"name": "r²SCAN", "program": "dft", "known_error": "In our tests on 74 crystals, 83 quadrupole couplings of various elements lay typically 10% from the measured ones, and within 25% four times in five, though small ones can be far off."}, "notes": ["The gradients are for atoms at rest. Vzz is the tensor's principal value of largest size. A coupling is the size of eQVzz/h, for the isotope's tabulated quadrupole moment Q (Stone, IAEA, INDC(NDS)-0833, 2021). A site's number counts its element's sites in the structure's order."], "caution": "Some of these results are doubtful; see the notes after them.", "structure": {"cell": {"a": 5.729, "b": 9.381, "c": 4.61}, "sites": [["La", "2a", 0, 0, 0], ["Ag", "4f", 0.25, 0.25, 0.5], ["Ag", "4i", 0, 0.3429, 0], ["Al", "2c", 0.5, 0, 0.5]], "relaxed_in": "r²SCAN", "starting_structure": "a guess, made by putting other elements into another crystal's structure, and relaxing or resizing it with learned potentials"}, "values": {"sites": {"La": {"Vzz_1e21_V_per_m2": 6.28, "asymmetry": 0.32, "isotope": "139La", "quadrupole_coupling_size_MHz": 31.3, "highest_NQR_line_MHz": 6.64}, "Ag1": {"Vzz_1e21_V_per_m2": 6.65, "asymmetry": 0.17}, "Ag2": {"Vzz_1e21_V_per_m2": -6.81, "asymmetry": 0.39}, "Al": {"Vzz_1e21_V_per_m2": 0.48, "asymmetry": 0.63, "Vzz_axis": "along b", "isotope": "27Al", "quadrupole_coupling_size_MHz": 1.69, "highest_NQR_line_MHz": 0.476}}}, "ground_state": {"method": "r²SCAN", "program": "dft", "energy_above_hull_meV_per_atom": 7, "magnetic_order": "none"}, "notes_on_the_results": {"notes": ["By Löwdin's projections, Al's p orbital along the axis of Vzz holds 0.91 electrons, and the two across it 0.96 each on average. These counts move charge from anions to cations, so they compare only between sites with like neighbours, and to about 0.03 electron. In our tests an imbalance of under 0.2 electron followed the gradient poorly.", "At La, Ag1 and Ag2, a coarser mesh of k-points may change the gradient by up to a quarter, or by 0.04 × 10²¹ V/m² where it is small."]}, "run_times": {"this_property": ["r²SCAN single point with electric field gradients (6 atoms, 3,120 k-points): 15 s on 16 vCPUs (AMD EPYC).", "r²SCAN single point with electric field gradients (6 atoms, 1,536 k-points): 28 s on 4 vCPUs (AMD EPYC).", "r²SCAN single point (6 atoms, 756 k-points): 22 s on 4 vCPUs (AMD EPYC).", "Together these used 7.3 vCPU-minutes."]}}